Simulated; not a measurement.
{"formula": "Cd2TeSe", "space_group": "I-42d", "property": "point defect", "of": {"defect": "In on Cd's site"}, "method": {"name": "r²SCAN+rVV10 supercell at one k-point, searched from several starting structures in PBEsol, corrected for its size, and set against HSE06's band edges", "program": "VASP 6.6.1, with our DFT code for the band edges and the permittivity, and pydefect 0.10.1 for the correction", "known_error": "Twenty donors' levels were 0.15 eV from measured ones on average, but the seven deeper than 0.1 eV were 0.4 off and the worst 1.4; formation energies were 0.5 eV off for Schottky and Frenkel pairs, nearly all in halides, and a like calculation of neutral oxygen vacancies was 0.8 eV off."}, "notes": ["Charges from +1 to −1 were calculated, in a supercell of 48 atoms whose images lie 11.8 Å apart. There, at one mean-value k-point, away from Γ, VASP relaxed ten defect structures with PBEsol, and then, with r²SCAN+rVV10, the best at each charge that the defect held. A relaxation stops, often at its first step in the second functional, once it is predicted to gain under 4 meV more in the first or 8 meV in the second, and that gain is counted. One that runs out of steps may have up to 50 meV left. The size correction (after Kumagai and Oba) uses a static permittivity of 10.3.", "Only the nearest neighbours are listed, so longer bonds may be left out.", "The remaining notes are on the crystal's structure and ground state.", "Without spin–orbit coupling, a narrow gap in r²SCAN+rVV10 of a compound of Sb, Te, Hg or Tl can be too wide as well as too narrow.", "With spin–orbit coupling a gap in r²SCAN+rVV10 is usually too narrow, so it needn't be nearer the real one than the gap without."], "structure": {"cell": {"a": 6.308, "c": 12.609}, "sites": [["Cd", "8d", 0.2721, 0.25, 0.125], ["Te", "4a", 0, 0, 0], ["Se", "4b", 0, 0, 0.5]], "relaxed_in": "r²SCAN+rVV10", "starting_structure": "a calculated one from the Alexandria database"}, "values": {"host_band_gap_eV": 1.47, "stable_charges": [1, 0], "transition_levels": [{"charges": "+1/0", "above_valence_band_eV": 1.45, "below_conduction_band_eV": 0.01, "kind": "shallow donor"}], "formation_energy_with_fermi_level_at_valence_band_top_eV": {"+1": -0.95, "0": 0.51, "-1": 2.75}, "formation_energy_with_fermi_level_in_mid_gap_eV": -0.21, "growth_for_these_energies": {"favours_the_defect": "most", "chemical_potentials_from_elements_at_0_K_eV": {"In": 0.0, "Cd": -0.14}, "in_equilibrium_with": ["the phases into which the crystal would decompose, in its place", "solid CdTe from the Materials Project", "solid InSe from the Materials Project"]}}, "ground_state": {"method": "r²SCAN+rVV10", "program": "our DFT code", "energy_above_hull_meV_per_atom": 7, "magnetic_order": "none"}, "notes_on_the_results": {"notes": ["Aligned by the mean electrostatic potential, HSE06's valence-band top lies 0.23 eV below r²SCAN+rVV10's, and its conduction-band bottom 0.21 eV above r²SCAN+rVV10's, whose gap is 1.02 eV with the supercell's settings. These values leave out spin–orbit coupling, which narrows the ground state's gap by 0.19 eV. Unless it is said below, a deep level stays put while those edges move, so its depth changes by that edge's shift.", "The level (+1/0) is shallow: no deeper state of its electron was found by a search that began in PBEsol, and a hydrogen-like model with a calculated band mass of 0.11 free-electron masses binds it by roughly 0.014 eV. No negative state was found to be stable in the gap (though the crossing (+1/−1) lies only 0.38 eV inside the conduction band).", "At a charge of +1, it has 2 Se at 2.62 Å and 2 Te at 2.78 Å, where Cd had 2 Se at 2.65 Å and 2 Te at 2.81 Å.", "At a charge of −1 it or the atoms near it can rearrange, but the best such structure that was found misses being stable by 0.78 eV where it comes nearest: it has 2 Se at 2.83 to 2.89 Å, 2 Te at 3.00 to 3.62 Å and 1 Cd at 3.14 Å, where Cd had 2 Se at 2.65 Å and 2 Te at 2.81 Å, and lies 1.3 Å off the site.", "These energies put the crystal 7 meV per atom above its competing phases of other formulas, which is within the functional's error, so it is taken as level with them, which narrows the chemical potentials' range or fixes them.", "With the Fermi level less than 0.95 eV above the valence-band top its energy is below zero, so it would form until it had pushed the Fermi level back."]}, "run_times": {"this_property": ["Our DFT code, r²SCAN single point, 2 runs (8 atoms): 8 s (36 k-points) and 12 s (147 k-points) on 4 vCPUs (AMD EPYC).", "Our DFT code, r²SCAN single point with band energies, 3 runs (8 atoms): from 8 s (75 k-points, bands at 4 k-points) to 13 s (36 k-points, bands at 39 k-points) on 4 vCPUs (AMD EPYC), summing to 30 s.", "Our DFT code, HSE06 single point (8 atoms, 75 k-points): 37 s on 16 vCPUs (AMD EPYC).", "Our DFT code, r²SCAN DFPT Γ-point phonons, permittivity and Born charges with their ground state (8 atoms, 5×5×5 k-mesh, 7×7×7 k-mesh for the density and further k-points of its own for the field's response): 2.1 min on 16 vCPUs (AMD EPYC).", "pydefect, finite-size charge corrections, 15 runs: 2 to 3 s each on 4 vCPUs, summing to 31 s.", "Its runs, timed or not, include those on the perfect crystal, and any on an element, but not those behind its hull of competing phases."]}}